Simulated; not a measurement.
{"material": "amorphous Si₈₄Mg₁₀P₆ oxide", "nominal_atomic_percent": {"Mg": 3.41, "O": 65.87, "P": 2.05, "Si": 28.67}, "how_its_cells_were_made": "The learned potential PET-MAD-S 1.6 cooled 6 melts of about 100 atoms (starting temperature 4100 to 4500 K) at 90 to 99 K/ps, with its pressure corrected to DFT's, to 45% of their starting temperature, and then to 300 K in a few ps. VASP, in r²SCAN+rVV10 without spin, then relaxed each glass's atoms and volume at 0 K. Springs kept the hot anions from pairing. So fast a quench leaves more disorder than a real glass has, and the composition may really crystallise or unmix.", "cell": "Number 4 of 6. One cell's values scatter about the glass's.", "atoms_in_the_cell": {"Mg": 4, "O": 67, "P": 2, "Si": 29}, "structure": {"method": "A learned potential's quench, last relaxed in r²SCAN+rVV10 by our DFT code.", "cubic_cell_side_angstrom": 11.373, "positions_angstrom": {"Mg": [[2.9, 6.42, 1.22], [2.6, 1.77, 5.33], [2.62, 1.13, 2.37], [4.17, 5.16, 9.72]], "O": [[6.97, 7.17, 5.23], [10.84, 10.33, 10.57], [2.59, 8.7, 7.07], [0.13, 2.96, 1.78], [8.08, 3.6, 8.51], [6.46, 0.17, 7.86], [1.4, 10.85, 8.86], [3.75, 2.35, 3.64], [8.31, 2.65, 2.11], [1.94, 4.21, 3.23], [5.94, 4.32, 9.67], [7.11, 4.93, 6.45], [6.28, 9.63, 9.61], [10.64, 9.52, 8.13], [10.88, 3.71, 4.2], [0.69, 9.63, 3.12], [4.08, 4.58, 7.64], [6.01, 9.33, 6.0], [7.94, 5.79, 9.71], [5.86, 0.31, 5.23], [9.53, 9.43, 5.73], [3.0, 6.85, 8.88], [2.43, 6.0, 6.44], [9.43, 6.58, 7.74], [8.38, 0.4, 6.0], [2.25, 3.39, 6.32], [6.5, 5.01, 3.89], [3.06, 10.5, 2.3], [4.56, 6.57, 11.35], [3.01, 3.84, 10.49], [8.64, 8.3, 9.64], [9.01, 5.5, 4.74], [1.07, 1.93, 10.96], [5.3, 0.18, 1.53], [3.47, 1.53, 0.37], [2.64, 7.83, 2.55], [4.31, 4.84, 2.47], [9.98, 1.14, 0.23], [6.7, 2.38, 6.58], [4.71, 7.22, 6.78], [1.11, 8.46, 9.76], [1.68, 6.3, 11.15], [4.74, 9.04, 0.89], [2.74, 0.07, 6.68], [3.95, 4.62, 5.05], [0.49, 6.17, 8.69], [11.05, 5.04, 6.42], [0.0, 7.63, 6.45], [0.64, 10.13, 6.0], [6.97, 8.03, 0.16], [10.18, 11.31, 3.96], [2.88, 1.6, 9.06], [1.29, 1.73, 3.87], [8.05, 3.59, 10.92], [4.09, 10.65, 8.73], [9.14, 3.28, 6.14], [0.58, 0.46, 1.76], [7.72, 10.18, 4.06], [5.75, 7.02, 2.25], [5.27, 9.73, 3.42], [8.23, 10.47, 11.08], [5.59, 0.74, 10.29], [5.93, 2.58, 0.74], [9.92, 10.24, 1.63], [2.8, 9.64, 4.63], [6.99, 7.53, 7.84], [6.8, 4.84, 1.33]], "P": [[3.19, 4.57, 6.45], [7.41, 4.32, 9.73]], "Si": [[2.26, 9.23, 3.12], [7.38, 3.31, 1.09], [9.7, 10.9, 0.17], [5.13, 1.29, 0.36], [0.3, 9.77, 9.34], [10.98, 6.34, 7.36], [5.51, 7.6, 0.74], [0.69, 3.13, 3.31], [3.52, 3.94, 3.6], [5.62, 11.0, 9.12], [6.86, 0.8, 6.43], [2.59, 2.35, 10.51], [6.18, 7.8, 6.48], [0.01, 1.71, 0.78], [8.26, 7.04, 8.71], [6.2, 10.19, 4.64], [11.02, 10.78, 2.68], [7.75, 3.53, 6.92], [5.87, 5.43, 2.48], [7.43, 5.65, 5.03], [10.03, 4.38, 5.35], [2.77, 0.14, 8.4], [7.53, 9.12, 10.5], [3.2, 7.2, 7.29], [10.86, 9.15, 6.57], [4.66, 10.17, 2.01], [8.99, 10.73, 4.9], [1.53, 6.9, 9.73], [2.22, 9.93, 6.08]]}}, "density": {"method": "The volume that VASP's r²SCAN+rVV10 gave after the learned potential's quench.", "known_error": "It was 4% from the measured density (root mean square) in 45 oxide glasses and dense films.", "g_per_cm3": 2.31}, "thermal_conductivity": {"method": "Calculated by the harmonic theory of Allen and Feldman, in r²SCAN+rVV10 without spin, by our plane-wave PAW DFT code. That relaxed the cell's atoms again at its volume, to 0.003 eV/Å, and found its force constants by perturbation theory, at 500 eV and Γ. They were interpolated to 4×4×4 wavevectors, with the long-ranged forces of the Born charges. A mode's diffusivity sums its couplings to the others by the heat flux, and we gave that sum's delta function a Gaussian's standard deviation of 1.5 meV, which is four spacings of the lower half of the modes. The modes have Bose–Einstein statistics, and the structure is frozen at every temperature. Anharmonicity, the long free paths of sound waves, any electrons' heat and a film's interfaces are left out.", "known_error": "It usually reads low, and it failed its check on films. For about 55 bulk oxide glasses at room temperature, it gave a median 0.8 of the measured value, and 0.65 to 1.1 for eight in ten. About a quarter of those were measured as diffusivities, which we multiplied by our own heat capacities. For 19 oxide and nitride films the median was 0.8 too, but that range was 0.5 to 1.6, and it predicted the changes between one laboratory's films no better than assuming none. In–Zn and In–Ga–Zn oxides read 0.45 to 0.75, and no oxide of Hf or Zr could be checked. Other temperatures are nearly unchecked, and the cold values can be much lower still, as Si₃N₄'s was at 100 K.", "at_300_k_w_per_m_k": 0.87, "along_x_y_and_z_at_300_k_w_per_m_k": [0.875, 0.778, 0.958], "by_temperature_w_per_m_k": {"100 K": 0.44, "150 K": 0.608, "200 K": 0.724, "250 K": 0.808, "300 K": 0.87, "400 K": 0.957, "500 K": 1.01, "600 K": 1.05}}, "dielectric_response": {"method": "Perturbation theory in r²SCAN+rVV10 by our DFT code, on a shifted 2×2×2 mesh, with the ions' part from the harmonic modes at Γ. One soft mode can dominate that part in a cell.", "known_error": "These weren't themselves checked against measurements. In 356 oxide cells both constants were a median 2% above those of a method in VASP, whose static constant erred by about 25% against measured oxides. That one was 1.6 to 1.8 times too high for five of nine films with much La or Zr, and only 0.4 to 0.6 of the four highest measured constants, those of Nb₂O₅, SrTa₂O₆, LaLuO₃ and a bismuth borate.", "electronic_dielectric_constant": 2.22, "static_dielectric_constant": 4.38, "mean_born_charges_e": {"Mg": 2.06, "O": -1.6, "P": 3.36, "Si": 3.19}}, "run_times": ["r²SCAN+rVV10 relaxation, perturbation theory with a field and Allen–Feldman sums in our DFT code (102 atoms): 415 s on 16 vCPUs (AMD EPYC)."]}